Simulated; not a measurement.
{"formula": "Ba3As2P4O16", "space_group": "C2/c", "property": "point defect", "of": {"defect": "K on Ba's site", "site": ["Ba", "8f", 0.2125, 0.0695, 0.7742]}, "method": {"name": "r²SCAN supercell at one k-point, searched from several starting structures in PBEsol, corrected for its size, and set against HSE06's band edges", "program": "VASP 6.6.1, with our DFT code for the band edges and the permittivity, and pydefect 0.10.1 for the correction", "known_error": "Twenty-four acceptors' levels were 0.26 eV from measured ones on average, and mostly too deep, and localised holes were up to 0.8 eV too deep; formation energies were 0.5 eV off for Schottky and Frenkel pairs, nearly all in halides, and a like calculation of neutral oxygen vacancies was 0.8 eV off."}, "notes": ["The remaining notes are on the crystal's structure and ground state.", "The gap in r²SCAN is typically 20 to 30% too narrow, by our tests."], "caution": "Some of these results are doubtful; see the notes after them.", "structure": {"cell": {"a": 20.761, "b": 8.51, "c": 8.934, "beta": 107.73}, "sites": [["Ba", "4e", 0, 0.0321, 0.25], ["Ba", "8f", 0.2125, 0.0695, 0.7742], ["As", "8f", 0.0946, 0.4818, 0.6779], ["P", "8f", 0.1185, 0.2011, 0.0099], ["P", "8f", 0.1413, 0.3057, 0.4436], ["O", "8f", 0.0657, 0.2972, 0.3834], ["O", "8f", 0.0838, 0.07, 0.072], ["O", "8f", 0.0844, 0.3641, 0.0389], ["O", "8f", 0.1027, 0.1924, 0.8319], ["O", "8f", 0.163, 0.381, 0.6169], ["O", "8f", 0.1647, 0.4337, 0.339], ["O", "8f", 0.1823, 0.1588, 0.4561], ["O", "8f", 0.1945, 0.2054, 0.0928]], "relaxed_in": "r²SCAN", "starting_structure": "a guess, made by putting other elements into another crystal's structure, and relaxing or resizing it with learned potentials"}, "values": {"host_band_gap_eV": 6.17, "stable_charges": [0, -1], "further_charges_may_be_stable": true, "transition_levels": [{"charges": "0/-1", "above_valence_band_eV": 1.58, "below_conduction_band_eV": 4.59, "kind": "hole localised at the defect"}], "formation_energy_with_fermi_level_at_valence_band_top_eV": {"0": 1.09, "-1": 2.67}, "formation_energy_with_fermi_level_in_mid_gap_eV": -0.41, "growth_for_these_energies": {"favours_the_defect": "most", "chemical_potentials_from_elements_at_0_K_eV": {"K": -3.6, "Ba": -7.37}, "in_equilibrium_with": ["solid AsPO₄ from the Materials Project", "solid KPO₃ from the Materials Project", "solid KAsP₂O₈ from OQMD", "solid BaAs₂O₆ (structure by analogy)"]}, "unpaired_electrons": {"0": 1, "-1": 0}, "capture_of_a_carrier": {"charge_before": 0, "captures": "electron", "zero_phonon_line_eV": 4.59, "relaxation_energy_eV": 1.3, "mean_phonon_energy_meV": 69, "huang_rhys_factor": 18.9, "classical_barrier_to_nonradiative_capture_eV": 2.08, "emission_peak_if_radiative_eV": 3.29, "emission_width_at_300_K_eV": 0.76}}, "ground_state": {"method": "r²SCAN", "program": "our DFT code", "energy_above_hull_meV_per_atom": 0, "magnetic_order": "none"}, "notes_on_the_results": {"notes": ["Charges from +1 to −1 were calculated, in a supercell of 100 atoms whose images lie 11.2 Å apart. There, at one mean-value k-point, away from Γ, VASP relaxed ten defect structures with PBEsol, and then, with r²SCAN, the best at each charge that the defect held. A relaxation stops, often at its first step in the second functional, once it is predicted to gain under 4 meV more in the first or 8 meV in the second, and that gain is counted. One that runs out of steps may have up to 50 meV left. The size correction (after Kumagai and Oba) uses a static permittivity of 7.0 to 10.0 by axis. Of two sites it is on the one that is lowest at a charge of −1, by 0.25 eV in PBEsol. Its other charges were started only there, and on another site its levels may differ.", "Aligned by the mean electrostatic potential, HSE06's valence-band top lies 0.79 eV below r²SCAN's, and its conduction-band bottom 0.40 eV above r²SCAN's, whose gap is 4.98 eV with the supercell's settings. Unless it is said below, a deep level stays put while those edges move, so its depth changes by that edge's shift.", "At the level (0/−1) the hole is localised on a pair of O that were 2.55 Å apart. Its energy is taken from the orbital that it empties, in the distorted cell with that orbital filled, since r²SCAN would spread it out, and moves with the valence-band top from r²SCAN to HSE06. It isn't known whether the defect can turn positive, since no starting structure put a second hole into the first one's distortion.", "At a charge of −1, it has 10 O at 2.76 to 3.29 Å, where Ba had 10 O at 2.70 to 3.20 Å. At a charge of 0 the defect has the localised hole. It is shared by two O, which close from 2.55 to 2.36 Å and hold 45% of its orbital each.", "At a charge of 0 the defect can capture an electron from the conduction-band bottom, which frees 4.59 eV. The atoms then move, by 4.1 amu^½ Å in mass-weighted distance, and give 1.30 eV to phonons, so the emission peaks at 3.29 eV. Of that relaxation, 0.36 eV is the correction for the cell's size, mostly for the ions' polarisation beyond it. The motion and its forces are only those within the cell. By the forces that set off that motion, the phonons' mean energy is 69 meV, and so the Huang–Rhys factor is 19. That makes the band 0.71 eV wide at half its height in the cold, and 0.76 eV at 300 K. The two states' parabolas cross 2.1 eV up, which is the classical barrier to capture without light. Any error in HSE06's gap passes into these energies. Stiff modes rule the phonons' mean energy, so the Huang–Rhys factor is a lower bound. The electron is taken from its band's edge, though by this method it first traps itself in this crystal, by 2.13 eV, which would lower the zero-phonon line by as much. In our tests in GaN, this method's emission peaks were 0.15 to 0.9 eV too low.", "By this method a hole also traps itself in the perfect crystal, by 1.01 eV, so no more than the rest of its depth binds it to the defect.", "With the Fermi level at the valence-band top, the formation energy is 3.16 eV at a charge of +1. By these runs that charge is never stable, and in a larger cell the defect may not keep it.", "O₂ is taken as no richer than at 1000 K and 1 bar, and all else is at 0 K. With the Fermi level less than 3.50 eV below the conduction-band bottom its energy is below zero, so it would form until it had pushed the Fermi level back.", "Only the nearest neighbours are listed, so longer bonds may be left out. HSE06 often makes so wide a gap too narrow, by a few tenths of an eV or, in the widest, by over 2 eV, so levels may lie further from one edge or both than is given, and one just inside the true gap may be missed. The edges' error also passes into the formation energies of charged states, and of those with a shallow or localised carrier."]}, "run_times": {"this_property": ["Our DFT code, r²SCAN single point (50 atoms, 15 k-points): 16 s on 16 vCPUs (Intel Xeon).", "Our DFT code, HSE06 single point with band energies (50 atoms, 9 k-points, bands at 3 k-points): 8.6 min on 16 vCPUs (Intel Xeon).", "Our DFT code, r²SCAN single point with band energies (50 atoms, 36 k-points, bands at 4 k-points): 11 s on 16 vCPUs (AMD EPYC).", "Our DFT code, r²SCAN DFPT Γ-point phonons, permittivity and Born charges with their ground state (50 atoms, 15 k-points, further k-points of its own for the field's response): 4.7 min on 16 vCPUs (Intel Xeon).", "pydefect, finite-size charge corrections, 18 runs: 2 to 4 s each on 4 vCPUs (AMD EPYC), summing to 43 s.", "Its runs, timed or not, include those on the perfect crystal, and any on an element, but not those behind its hull of competing phases."]}}